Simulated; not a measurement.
{"formula": "Y3Mg3PtZn2", "space_group": "P-62m", "property": "surface energy and work function", "of": {"face": "(0 0 0 1)", "terminations": ["Mg3Zn2, with Y3Pt at 2.11 Å beneath it as cut", "Y3Pt, with Mg3Zn2 at 2.11 Å beneath it as cut"]}, "method": {"name": "r²SCAN on a slab", "program": "dft", "known_error": "In our r²SCAN tests, work functions were 0.2 eV too low on average and up to 0.7 (37 faces of 16 crystals), and five elements' mean surface energies within 21% of measurement; compounds' are untested."}, "notes": ["The surface stress is rough: in our test on one face of a metal, it went from 0.8 to 1.9 N/m with the mesh and the thickness.", "The cut breaks 18.9 Y–Mg (3.36 to 3.39 Å), 12.6 Y–Zn (3.09 Å) and 6.3 Mg–Pt (2.75 Å) bonds per nm², for the two new faces together.", "The slab's two sides differ, so its energy and stress are their means, and any pair of numbers is in the order of the terminations.", "The slab is bare and stoichiometric. A learned potential (PET-OMat) chose its cut and starting positions, from which r²SCAN relaxed it, with its middle held. A reconstruction may have been missed, and no other thickness was tried.", "The values leave out spin–orbit coupling."], "structure": {"cell": {"a": 7.42, "c": 4.216}, "sites": [["Y", "3f", 0.4047, 0, 0], ["Mg", "3g", 0.7616, 0, 0.5], ["Pt", "1a", 0, 0, 0], ["Zn", "2d", "1/3", "2/3", 0.5]], "relaxed_in": "r²SCAN", "starting_structure": "a calculated one from the Open Quantum Materials Database", "slab": {"atoms": 27, "thickness_A": 12.6, "surface_cell": {"a": 7.42, "b": 7.42, "gamma": 120.0}}}, "values": {"mean_surface_energy_J_per_m2": 1.13, "work_function_eV": [3.56, 3.15], "mean_tensile_surface_stress_averaged_over_directions_N_per_m": 1.0, "outer_atoms_move_out_from_slab_middle_A": [{"Mg": -0.01, "Zn": -0.15}, {"Y": -0.05, "Pt": -0.17}]}, "ground_state": {"method": "r²SCAN", "program": "dft", "energy_above_hull_meV_per_atom": 24, "magnetic_order": "none"}, "run_times": {"this_property": ["The learned potential PET-OMat, first guess at the structure, which DFT may not use (9 atoms): 11 s on 4 vCPUs (AMD EPYC).", "The learned potential PET-OMat, screening and relaxations of candidate slabs, 3 runs (at most 112 atoms): from 27 s (1 face) to 3.4 min (11 faces) on 16 vCPUs, summing to 4.4 min.", "r²SCAN relaxation in a fixed cell, 4 runs (cell with vacuum, 4 steps): from 20 s (27 atoms, 25 k-points) to 3.1 min (54 atoms, 18 k-points) on 16 vCPUs, summing to 4.5 min.", "r²SCAN single point, 5 runs: from 17 s (27 atoms, 64 k-points, cell with vacuum) to 4.1 min (54 atoms, 39 k-points, cell with vacuum) on 16 vCPUs, summing to 6.4 min.", "r²SCAN single point, 3 runs (9 atoms): from 52 s (1,024 k-points) to 2.4 min (1,170 k-points) on 4 vCPUs (Intel Xeon), summing to 5.4 min.", "Together these used 4.5 vCPU-hours.", "These runs were for 4 cuts of its faces together."]}}